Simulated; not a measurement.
{"formula": "ZrTi2PdO", "space_group": "I4/mcm", "property": "Bader charges", "method": {"name": "r²SCAN, with Bader's analysis of the density", "program": "our DFT code", "known_error": "In our tests on over 100 crystals, our DFT code's and VASP's mean charges of an element differed by 0.01 e in the median, and by about 0.3 e at most, in perchlorates, where our DFT code's match a calculation with all the electrons."}, "notes": ["A Bader charge is not an oxidation state: in a salt it's usually smaller, and in an alloy it also counts how the atoms share the space.", "Our own script averages the atoms' charges, and gives any maximum of the density on a bond between two like atoms of a non-metal or metalloid to those atoms.", "Electrons between the atoms, as in an electride, count as an atom's unless the density has a maximum there."], "caution": "The crystal's structure or ground state is in some doubt; see the notes after the results.", "structure": {"cell": {"a": 5.645, "c": 9.234}, "sites": [["Zr", "4a", 0, 0, 0.25], ["Ti", "8h", 0.1852, 0.6852, 0], ["Pd", "4b", 0, 0.5, 0.25], ["O", "4c", 0, 0, 0]], "relaxed_in": "r²SCAN", "starting_structure": "a calculated one, made by putting other elements into a structure from the Materials Project or the Crystallography Open Database and relaxing it with the learned potential PET-OMat"}, "values": {"mean_charges_e": {"Zr": 1.51, "Ti": 1.08, "Pd": -2.14, "O": -1.53}, "mean_basin_volumes_Å3": {"Zr": 14.3, "Ti": 11.9, "Pd": 25.4, "O": 10.1}}, "ground_state": {"method": "r²SCAN", "program": "our DFT code", "energy_above_hull_meV_per_atom": 15, "magnetic_order": "antiferromagnetic"}, "notes_on_the_results": {"notes": ["The remaining notes are on the crystal's structure and ground state.", "DFT often gives a metal weak moments that the real one lacks, so this one's may not be real."]}, "run_times": {"this_property": ["Our DFT code, r²SCAN single point with Bader charges (20 atoms, 300 k-points, spin-polarised): 61 s on 16 vCPUs (AMD EPYC)."]}}